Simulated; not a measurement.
{"formula": "SrAuSbTe3", "space_group": "P2_1/m", "property": "orbital make-up of the electronic states", "method": {"name": "r²SCAN+rVV10, with Löwdin's projections of the states", "program": "our DFT code", "known_error": "In our tests on 61 crystals, our DFT code and VASP agreed within 0.05 eV on a centre and 1 point on a share nine times in ten, but another choice of orbitals often changes a share by 10 to 60% of itself, and typically moves a centre by 0.1 eV, or by 0.3 for an early metal's d and 0.7 for a metal's p."}, "notes": ["Our DFT code projects the states on free atoms' orbitals, made orthogonal by Löwdin's method, and our own script averages over energy, so counts and shares are approximate.", "A shell's centre is the mean energy of the middle 80% of its filled states, over all its element's atoms, and its marks are the means around their 10% and 90% points. Its count includes its share of the bonds, so a formally empty shell has one too.", "Energies are from the valence-band top, and states are counted down to −12 eV, or −17 for Sb 5s, Sb 5p, Te 5s and Te 5p. A shell may have gaps between its marks, so its centre is a mean and needn't be a level. Weight in a distant band can pull a mark far out, and the centre too.", "The shares of the highest filled and the lowest empty state are means over any states that are degenerate with them. Those within 0.3 eV can differ, since a flatter band nearby can outweigh that state.", "The rest of the states lies in shells that aren't named, such as most elements' outer s, or in no orbital, as between the atoms. Most metals' empty p shells aren't projected on, so their neighbours' counts and shares take in part of that weight.", "The empty d shell of Sr is projected on for the shares, and not for the counts.", "The d shell of Sr is wide enough to take in part of the neighbours' states, so its weight in the filled states can be too high.", "These states are calculated without spin–orbit coupling, which would split Au 5d, Sb 5p and Te 5p.", "The remaining notes are on the crystal's structure and ground state.", "Without spin–orbit coupling, a narrow gap in r²SCAN+rVV10 of a compound of Sb, Te, Hg or Tl can be too wide as well as too narrow.", "With spin–orbit coupling a gap in r²SCAN+rVV10 is usually too narrow, so it needn't be nearer the real one than the gap without."], "structure": {"cell": {"a": 8.84, "b": 4.407, "c": 9.753, "beta": 101.02}, "sites": [["Sr", "2e", 0.1704, 0.25, 0.2659], ["Au", "2e", 0.0691, 0.25, 0.5816], ["Sb", "2e", 0.6637, 0.25, 0.1462], ["Te", "2e", 0.1062, 0.25, 0.8808], ["Te", "2e", 0.5761, 0.25, 0.8344], ["Te", "2e", 0.7382, 0.25, 0.4718]], "relaxed_in": "r²SCAN+rVV10", "starting_structure": "a calculated one from the Alexandria database"}, "values": {"filled_shells": {"Au 5d": {"electrons_per_atom": 9.8, "centre_eV": -4.18, "lower_mark_eV": -5.4, "upper_mark_eV": -2.1}, "Sb 5s": {"electrons_per_atom": 2.0, "centre_eV": -9.03, "lower_mark_eV": -12.7, "upper_mark_eV": -1.6}, "Sb 5p": {"electrons_per_atom": 2.6, "centre_eV": null, "lower_mark_eV": null, "upper_mark_eV": -2.3}, "Te 5s": {"electrons_per_atom": 1.9, "centre_eV": -11.36, "lower_mark_eV": -12.4, "upper_mark_eV": -7.6}, "Te 5p": {"electrons_per_atom": 4.7, "centre_eV": -2.77, "lower_mark_eV": -5.4, "upper_mark_eV": -0.9}}, "shares_within_0.3_eV_of_the_valence_band_top_percent": {"Te 5p": 71, "Au 5d": 19, "Sr 4d": 7, "Sb 5s": 1, "Sb 5p": 1, "the rest": 2}, "shares_within_0.3_eV_of_the_conduction_band_bottom_percent": {"Sb 5p": 52, "Te 5p": 23, "Te 5s": 9, "Sr 4d": 5, "Au 5d": 1, "the rest": 10}, "shares_of_the_highest_filled_state_percent": {"Te 5p": 74, "Au 5d": 19, "Sr 4d": 7, "the rest": 1}, "shares_of_the_lowest_empty_state_percent": {"Sb 5p": 59, "Te 5p": 16, "Te 5s": 14, "Sr 4d": 1, "the rest": 9}}, "ground_state": {"method": "r²SCAN+rVV10", "program": "our DFT code", "energy_above_hull_meV_per_atom": 88, "magnetic_order": "none"}, "notes_on_the_results": {"notes": ["Part of Sb 5p lies far down, among the s bands, which pull its lower mark down to −10.0 eV, and can pull its centre too, which comes out at −4.48 eV, so neither is given as a value."]}, "run_times": {"this_property": ["Our DFT code, r²SCAN+rVV10 single point with density of states, 2 runs (12 atoms, 84 k-points, 546-point k-mesh for the density of states): 45 to 52 s each on 16 vCPUs (AMD EPYC).", "Of these, the runs added for the analysis of the shells (methods run: r²SCAN+rVV10) used 14 vCPU-minutes.", "Of these, the runs added for the analysis of the band edges (methods run: r²SCAN+rVV10) used 12 vCPU-minutes.", "A calculation may also rest on runs that weren't added for it."]}}